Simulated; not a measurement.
{"series": "Responses to fields and strains: HfO2 with n Y on cation sites and n H on anion sites, in a cell of 32 formula units, stress-free", "what_changes": "the number n", "about": "These values are gathered from the members' own records, and the series may have further members that aren't given here. A pair of members is compared in the methods that have both. The methods disagree on it if two put it in opposite orders, each by more than any stated margin, and it's otherwise too close to tell if one is within that margin. Signs are counted likewise. A percentage is null where the mean size is within the margin. Agreement between methods doesn't show that they're right.", "quantities": [{"quantity": "the polar phase's mean static permittivity", "methods_and_checks": ["DFT, for one domain at 0 K, from structures that the learned potential PET-MAD proposed. Each functional has its own relaxations. Against measurements, the static permittivity of stress-free cells in r²SCAN+rVV10 had errors of −31 to +145% (8 values) in HfO2 and its alloys and −11 to +27% (6 values) in ZrO2 and its alloys."], "members": [{"member": "n = 0 (Hf32O64)", "r²SCAN+rVV10": 20.9, "r²SCAN": 21.6, "PBEsol": 22.3, "LDA": 21.1, "HSE06": 20.8}, {"member": "n = 1 (Hf31YO63H)", "r²SCAN+rVV10": 20.9, "r²SCAN": 21.5, "PBEsol": 22.2, "LDA": 21.0, "HSE06": 20.7}, {"member": "n = 2 (Hf30Y2O62H2)", "r²SCAN+rVV10": 20.8, "r²SCAN": 21.4, "PBEsol": 22.1, "LDA": 20.9, "HSE06": 20.6}], "agreement": {"margin": 0.2, "all methods": {"on_each_member's_sign": {"agree": 3, "disagree": 0}, "on_each_pair's_order": {"agree": 0, "disagree": 0, "too_close_to_tell": 3}}, "r²SCAN against r²SCAN+rVV10": {"on_each_member's_sign": {"agree": 3, "disagree": 0}, "on_each_pair's_order": {"agree": 0, "disagree": 0, "too_close_to_tell": 3}, "mean_difference": 0.633, "mean_absolute_difference_as_percent_of_the_mean_size": 3.0, "mean_absolute_difference_in_changes_between_members_as_percent_of_their_mean_size": null}, "PBEsol against r²SCAN+rVV10": {"on_each_member's_sign": {"agree": 3, "disagree": 0}, "on_each_pair's_order": {"agree": 0, "disagree": 0, "too_close_to_tell": 3}, "mean_difference": 1.33, "mean_absolute_difference_as_percent_of_the_mean_size": 6.4, "mean_absolute_difference_in_changes_between_members_as_percent_of_their_mean_size": null}, "LDA against r²SCAN+rVV10": {"on_each_member's_sign": {"agree": 3, "disagree": 0}, "on_each_pair's_order": {"agree": 0, "disagree": 0, "too_close_to_tell": 3}, "mean_difference": 0.133, "mean_absolute_difference_as_percent_of_the_mean_size": 0.6, "mean_absolute_difference_in_changes_between_members_as_percent_of_their_mean_size": null}, "HSE06 against r²SCAN+rVV10": {"on_each_member's_sign": {"agree": 3, "disagree": 0}, "on_each_pair's_order": {"agree": 0, "disagree": 0, "too_close_to_tell": 3}, "mean_difference": -0.167, "mean_absolute_difference_as_percent_of_the_mean_size": 0.8, "mean_absolute_difference_in_changes_between_members_as_percent_of_their_mean_size": null}}}, {"quantity": "the polar phase's e33, in C/m²", "methods_and_checks": ["DFT, for one domain at 0 K, from structures that the learned potential PET-MAD proposed. Each functional has its own relaxations. Signs are for an axis along the polarisation, as counted from the fluorite structure. This quantity wasn't checked against measurements in HfO2 or ZrO2."], "members": [{"member": "n = 0 (Hf32O64)", "r²SCAN+rVV10": -1.4, "r²SCAN": -1.27, "PBEsol": -1.34, "LDA": -1.47, "HSE06": -1.3}, {"member": "n = 1 (Hf31YO63H)", "r²SCAN+rVV10": -1.37, "r²SCAN": -1.24, "PBEsol": -1.31, "LDA": -1.44, "HSE06": -1.25}, {"member": "n = 2 (Hf30Y2O62H2)", "r²SCAN+rVV10": -1.35, "r²SCAN": -1.22, "PBEsol": -1.28, "LDA": -1.42, "HSE06": -1.21}], "agreement": {"margin": 0.015, "all methods": {"on_each_member's_sign": {"agree": 3, "disagree": 0}, "on_each_pair's_order": {"agree": 3, "disagree": 0}}, "r²SCAN against r²SCAN+rVV10": {"on_each_member's_sign": {"agree": 3, "disagree": 0}, "on_each_pair's_order": {"agree": 3, "disagree": 0}, "mean_difference": 0.13, "mean_absolute_difference_as_percent_of_the_mean_size": 9.5, "mean_absolute_difference_in_changes_between_members_as_percent_of_their_mean_size": 0.0}, "PBEsol against r²SCAN+rVV10": {"on_each_member's_sign": {"agree": 3, "disagree": 0}, "on_each_pair's_order": {"agree": 3, "disagree": 0}, "mean_difference": 0.0633, "mean_absolute_difference_as_percent_of_the_mean_size": 4.6, "mean_absolute_difference_in_changes_between_members_as_percent_of_their_mean_size": 20.0}, "LDA against r²SCAN+rVV10": {"on_each_member's_sign": {"agree": 3, "disagree": 0}, "on_each_pair's_order": {"agree": 3, "disagree": 0}, "mean_difference": -0.07, "mean_absolute_difference_as_percent_of_the_mean_size": 5.1, "mean_absolute_difference_in_changes_between_members_as_percent_of_their_mean_size": 0.0}, "HSE06 against r²SCAN+rVV10": {"on_each_member's_sign": {"agree": 3, "disagree": 0}, "on_each_pair's_order": {"agree": 3, "disagree": 0}, "mean_difference": 0.12, "mean_absolute_difference_as_percent_of_the_mean_size": 8.7, "mean_absolute_difference_in_changes_between_members_as_percent_of_their_mean_size": 80.0}}}, {"quantity": "the polar phase's d33 with its plane clamped, in pm/V", "methods_and_checks": ["DFT, for one domain at 0 K, from structures that the learned potential PET-MAD proposed. Each functional has its own relaxations. Signs are for an axis along the polarisation, as counted from the fluorite structure. This quantity wasn't checked against measurements in HfO2 or ZrO2."], "members": [{"member": "n = 0 (Hf32O64)", "r²SCAN+rVV10": -3.42, "r²SCAN": -3.1, "PBEsol": -3.42, "LDA": -3.64, "HSE06": -3.11}, {"member": "n = 1 (Hf31YO63H)", "r²SCAN+rVV10": -3.42, "r²SCAN": -3.08, "PBEsol": -3.4, "LDA": -3.63, "HSE06": -3.05}, {"member": "n = 2 (Hf30Y2O62H2)", "r²SCAN+rVV10": -3.43, "r²SCAN": -3.09, "PBEsol": -3.41, "LDA": -3.64, "HSE06": -3.03}], "agreement": {"margin": 0.05, "all methods": {"on_each_member's_sign": {"agree": 3, "disagree": 0}, "on_each_pair's_order": {"agree": 0, "disagree": 0, "too_close_to_tell": 3}}, "r²SCAN against r²SCAN+rVV10": {"on_each_member's_sign": {"agree": 3, "disagree": 0}, "on_each_pair's_order": {"agree": 0, "disagree": 0, "too_close_to_tell": 3}, "mean_difference": 0.333, "mean_absolute_difference_as_percent_of_the_mean_size": 9.7, "mean_absolute_difference_in_changes_between_members_as_percent_of_their_mean_size": null}, "PBEsol against r²SCAN+rVV10": {"on_each_member's_sign": {"agree": 3, "disagree": 0}, "on_each_pair's_order": {"agree": 0, "disagree": 0, "too_close_to_tell": 3}, "mean_difference": 0.0133, "mean_absolute_difference_as_percent_of_the_mean_size": 0.4, "mean_absolute_difference_in_changes_between_members_as_percent_of_their_mean_size": null}, "LDA against r²SCAN+rVV10": {"on_each_member's_sign": {"agree": 3, "disagree": 0}, "on_each_pair's_order": {"agree": 0, "disagree": 0, "too_close_to_tell": 3}, "mean_difference": -0.213, "mean_absolute_difference_as_percent_of_the_mean_size": 6.2, "mean_absolute_difference_in_changes_between_members_as_percent_of_their_mean_size": null}, "HSE06 against r²SCAN+rVV10": {"on_each_member's_sign": {"agree": 3, "disagree": 0}, "on_each_pair's_order": {"agree": 0, "disagree": 0, "too_close_to_tell": 3}, "mean_difference": 0.36, "mean_absolute_difference_as_percent_of_the_mean_size": 10.5, "mean_absolute_difference_in_changes_between_members_as_percent_of_their_mean_size": null}}}, {"quantity": "the tetragonal phase's mean static permittivity", "methods_and_checks": ["DFT, for one domain at 0 K, from structures that the learned potential PET-MAD proposed. Each functional has its own relaxations. Against measurements, the static permittivity of stress-free cells in r²SCAN+rVV10 had errors of −31 to +145% (8 values) in HfO2 and its alloys and −11 to +27% (6 values) in ZrO2 and its alloys."], "members": [{"member": "n = 0 (Hf32O64)", "r²SCAN+rVV10": 79.6, "r²SCAN": 122.1, "PBEsol": 85.4, "LDA": 56.2, "HSE06": 81.3}, {"member": "n = 1 (Hf31YO63H)", "note": "In HSE06 the tetragonal cell has distorted with the cell's own period, and only 48% of the Hf and Zr that could have eight bonds keep them. That can halve its permittivity. The other methods are in a less distorted form.", "r²SCAN+rVV10": 89.8, "PBEsol": 97.3, "LDA": 57.0, "HSE06": 35.4}, {"member": "n = 2 (Hf30Y2O62H2)", "note": "Its own record lists a doubt. The tetragonal phase's ions don't respond linearly to fields of ±1 MV/cm in r²SCAN+rVV10, so its linear values may hold only for much smaller ones.", "r²SCAN+rVV10": 69.7, "PBEsol": 69.9, "LDA": 46.1}], "agreement": {"margin": 0.6, "all methods": {"on_each_member's_sign": {"agree": 3, "disagree": 0}, "on_each_pair's_order": {"agree": 2, "disagree": 1}}, "PBEsol against r²SCAN+rVV10": {"on_each_member's_sign": {"agree": 3, "disagree": 0}, "on_each_pair's_order": {"agree": 3, "disagree": 0}, "mean_difference": 4.5, "mean_absolute_difference_as_percent_of_the_mean_size": 5.6, "mean_absolute_difference_in_changes_between_members_as_percent_of_their_mean_size": 36.3}, "LDA against r²SCAN+rVV10": {"on_each_member's_sign": {"agree": 3, "disagree": 0}, "on_each_pair's_order": {"agree": 3, "disagree": 0}, "mean_difference": -26.6, "mean_absolute_difference_as_percent_of_the_mean_size": 33.4, "mean_absolute_difference_in_changes_between_members_as_percent_of_their_mean_size": 46.8}, "HSE06 against r²SCAN+rVV10": {"on_each_member's_sign": {"agree": 2, "disagree": 0}, "on_each_pair's_order": {"agree": 0, "disagree": 1}, "mean_difference": -26.3, "mean_absolute_difference_as_percent_of_the_mean_size": 33.1, "mean_absolute_difference_in_changes_between_members_as_percent_of_their_mean_size": 550.0}}}, {"quantity": "the monoclinic phase's mean static permittivity", "methods_and_checks": ["DFT, for one domain at 0 K, from structures that the learned potential PET-MAD proposed. Each functional has its own relaxations. Against measurements, the static permittivity of stress-free cells in r²SCAN+rVV10 had errors of −31 to +145% (8 values) in HfO2 and its alloys and −11 to +27% (6 values) in ZrO2 and its alloys."], "members": [{"member": "n = 0 (Hf32O64)", "r²SCAN+rVV10": 17.3, "r²SCAN": 17.6, "PBEsol": 18.2, "LDA": 17.5, "HSE06": 17.0}, {"member": "n = 1 (Hf31YO63H)", "r²SCAN+rVV10": 17.1, "r²SCAN": 17.4, "PBEsol": 18.0, "LDA": 17.2, "HSE06": 16.8}, {"member": "n = 2 (Hf30Y2O62H2)", "r²SCAN+rVV10": 16.9, "r²SCAN": 17.3, "PBEsol": 17.8, "LDA": 17.0, "HSE06": 16.6}], "agreement": {"margin": 0.2, "all methods": {"on_each_member's_sign": {"agree": 3, "disagree": 0}, "on_each_pair's_order": {"agree": 1, "disagree": 0, "too_close_to_tell": 2}}, "r²SCAN against r²SCAN+rVV10": {"on_each_member's_sign": {"agree": 3, "disagree": 0}, "on_each_pair's_order": {"agree": 1, "disagree": 0, "too_close_to_tell": 2}, "mean_difference": 0.333, "mean_absolute_difference_as_percent_of_the_mean_size": 1.9, "mean_absolute_difference_in_changes_between_members_as_percent_of_their_mean_size": 25.0}, "PBEsol against r²SCAN+rVV10": {"on_each_member's_sign": {"agree": 3, "disagree": 0}, "on_each_pair's_order": {"agree": 1, "disagree": 0, "too_close_to_tell": 2}, "mean_difference": 0.9, "mean_absolute_difference_as_percent_of_the_mean_size": 5.3, "mean_absolute_difference_in_changes_between_members_as_percent_of_their_mean_size": 0.0}, "LDA against r²SCAN+rVV10": {"on_each_member's_sign": {"agree": 3, "disagree": 0}, "on_each_pair's_order": {"agree": 1, "disagree": 0, "too_close_to_tell": 2}, "mean_difference": 0.133, "mean_absolute_difference_as_percent_of_the_mean_size": 0.8, "mean_absolute_difference_in_changes_between_members_as_percent_of_their_mean_size": 25.0}, "HSE06 against r²SCAN+rVV10": {"on_each_member's_sign": {"agree": 3, "disagree": 0}, "on_each_pair's_order": {"agree": 1, "disagree": 0, "too_close_to_tell": 2}, "mean_difference": -0.3, "mean_absolute_difference_as_percent_of_the_mean_size": 1.8, "mean_absolute_difference_in_changes_between_members_as_percent_of_their_mean_size": 0.0}}}]}